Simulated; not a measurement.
{"reaction": "GaMe2 → GaMe + Me", "what": "Loss of Me from dimethylgallium as a radical, in the gas", "ligands": {"Me": "methyl"}, "about": "Each species is calculated as one uncharged molecule in vacuum, in its lowest form found, whatever its form in a real solid, liquid or vapour. Molecules are chosen to fill series, and some have never been made.", "series": ["Loss of Me from MMe2 as a radical, in the gas", "Loss of X from GaX2 as a radical, in the gas", "Loss of Me from GaMeₙ as a radical, in the gas"], "method": {"program": "The DFT code, in Gaussian basis sets, with all electrons and scalar relativity (X2C).", "structures": "Shapes, conformers and spins were searched with the learned potential OrbMol-v2. The lowest few of each spin were then relaxed in PBE0-D3(BJ), which also gave the harmonic vibrations. That used x2c-TZVPPall on C and H, and the energies' basis on other atoms.", "energies": "Single points on those structures, each with a search for lower electronic states, in x2c-TZVPPall (quadruple zeta from K on) with added diffuse functions, and with no counterpoise correction. Open shells are unrestricted, and so is a singlet where that lowers it. Each species has the spin that is lowest in ωB97M-V, which is the main method. ωB97M(2) is a double hybrid.", "CCSD(T)": "On restricted Hartree–Fock orbitals, in x2c-TZVPPall, plus MP2's change on going to x2c-QZVPPall with added diffuse functions. Hf to Hg instead have cc-pwCVTZ-PP and cc-pwCVQZ-PP, with core potentials. The valence is correlated, with any shells just under it, and the rest is frozen. It isn't extrapolated to a complete basis.", "thermal_terms": "An ideal gas at 1 bar, of rigid rotors with PBE0-D3(BJ)'s unscaled harmonic vibrations. The entropy of modes under about 100 cm⁻¹ is damped by Grimme's formula. Only one conformer counts, so entropies and free energies of floppy molecules are rough. All the methods share these terms, and the spin–orbit shift.", "charges_and_bond_orders": "Intrinsic charges and spin populations come from the DFT code's own form of intrinsic atomic orbitals, and bond orders are Wiberg–Mayer indices in similar orbitals.", "spin_orbit_coupling": "Only degenerate radicals' first-order lowering is counted, from their PBE0 orbitals, or for a free atom from the DFT code's built-in PBE atom."}, "check_against_measurements": "This reaction counts as unchecked, as the check had too few cases like it. On 36 measured main-group bond enthalpies (nearly all to H, halogens or alkyls, and none of them to Ga or In), ωB97M-V is off by a mean of 10 kJ/mol (3.1%), and passes the marks that were set beforehand.", "check_of_the_search": "Of 139 random reactions that were searched again, with 2.5 times the effort and other random starts, 0 of 263 species and 2 of 32 saddles came out over 4 kJ/mol lower. The largest fall in a barrier was 41 kJ/mol (13%). The reaction enthalpies moved by a mean of 0.1 kJ/mol (0.04%). That leaves out 1 whose repeat hadn't ended.", "products_less_reactants": {"enthalpy_at_298_K_kJ_per_mol": {"ωB97M-V": 136.3, "PBE0-D3(BJ)": 144.2, "r²SCAN-D4": 141.4, "ωB97M(2)": 141.2, "CCSD(T)": 128.8}, "agreement": "The 5 values agree on its sign. They span 15 kJ/mol, or 11% of ωB97M-V's.", "its_parts_kJ_per_mol": {"ωB97M-V electronic energy": 150.0, "spin–orbit shift": 0.0, "PBE0-D3(BJ) zero-point energy": -17.2, "heating to 298 K": 3.6}, "PBE0-D3(BJ)_entropy_at_298_K_J_per_mol_K": 123, "ωB97M-V_Gibbs_energy_at_1_bar_kJ_per_mol": {"298 K": 100, "500 K": 73, "700 K": 45}, "D3(BJ)_dispersion's_part_of_PBE0's_value_kJ_per_mol": 4.1}, "the_broken_bond_in_PBE0-D3(BJ)": {"ligand": "Me", "distances_Å": {"Ga–C": 1.987}, "bond_order": 0.91, "relaxed_force_constant_N_per_m": 194, "ligand's_intrinsic_charge_e": -0.29, "ligand's_Bader_charge_e": -0.4, "electronic_energy_to_part_the_unrelaxed_fragments_kJ_per_mol": 191, "their_relaxation_afterwards_kJ_per_mol": {"the rest": -2, "the ligand": -32}}, "ceilings_on_the_rate": {"method": "A rough ceiling, as no path was searched: the equilibrium constant, times the rate at which the two products would rejoin if every collision of hard spheres 5 Å across did so, and at most kT/h. A barrier to rejoining, a change of spin or the need to line up makes the real rate lower, perhaps by powers of ten. It's the forward rate alone, in the high-pressure limit, so a small molecule at a reactor's pressure can be far slower, and a surface far faster. The rates aren't checked against measurements, and an error of 10 kJ/mol changes one 8-fold at 300 °C. The methods share their entropies, whose error can be tenfold too, and isn't in the spread.", "200 °C": {"log10_of_the_rate_per_s": {"ωB97M-V": 1.6, "PBE0-D3(BJ)": 0.7, "r²SCAN-D4": 1.1, "ωB97M(2)": 1.1, "CCSD(T)": 2.4}, "spread_across_methods_in_powers_of_ten": 1.7, "in_ωB97M-V": {"set_by": "the products' parting", "ΔH_kJ_per_mol": 136, "log10_of_the_prefactor_of_exp(−ΔH/RT)_per_s": 16.7}}, "300 °C": {"log10_of_the_rate_per_s": {"ωB97M-V": 4.3, "PBE0-D3(BJ)": 3.6, "r²SCAN-D4": 3.8, "ωB97M(2)": 3.8, "CCSD(T)": 5.0}, "spread_across_methods_in_powers_of_ten": 1.4, "in_ωB97M-V": {"set_by": "the products' parting", "ΔH_kJ_per_mol": 136, "log10_of_the_prefactor_of_exp(−ΔH/RT)_per_s": 16.6}}, "400 °C": {"log10_of_the_rate_per_s": {"ωB97M-V": 6.1, "PBE0-D3(BJ)": 5.5, "r²SCAN-D4": 5.8, "ωB97M(2)": 5.8, "CCSD(T)": 6.7}, "spread_across_methods_in_powers_of_ten": 1.2, "in_ωB97M-V": {"set_by": "the products' parting", "ΔH_kJ_per_mol": 135, "log10_of_the_prefactor_of_exp(−ΔH/RT)_per_s": 16.6}}}, "species": [{"species": "GaMe2", "name": "dimethylgallium", "formula": "C2H6Ga", "spin": "doublet", "⟨S²⟩_in_ωB97M-V": 0.752, "starts_relaxed": {"by the learned potential": 16, "by DFT, until clearly higher": 1}, "in_PBE0-D3(BJ)": {"bonds_to_the_centre": [{"ligand": "Me", "count": 2, "distances_Å": {"Ga–C": 1.987}, "bond_order": 0.91, "relaxed_force_constant_N_per_m": 194, "ligand's_intrinsic_charge_e": -0.29}], "angles_degrees": {"C–Ga–C": [119]}, "centre's_charge_e": {"intrinsic": 0.59, "Bader": 0.81}, "centre's_intrinsic_spin_population": 0.76, "dipole_moment_D": 0.6, "highest_filled_level_eV": -4.92, "orbital_gap_eV": 3.0, "zero_point_energy_kJ_per_mol": 183.1, "entropy_at_298_K_J_per_mol_K": 323, "strongest_harmonic_infrared_bands_[cm⁻¹,km/mol]": [[501, 15], [542, 47], [774, 46], [3034, 21], [3117, 23]], "atoms_Å": "Ga 0.000 0.000 0.000; C -1.288 1.513 0.033; H -2.284 1.221 0.361; H -0.901 2.288 0.702; H -1.352 1.936 -0.973; C 1.880 0.365 -0.533; H 2.501 -0.528 -0.547; H 2.306 1.087 0.170; H 1.880 0.819 -1.527"}}, {"species": "GaMe", "name": "methylgallium", "formula": "CH3Ga", "spin": "singlet", "spins_tried": ["singlet", "triplet"], "starts_relaxed": {"by the learned potential": 22, "by DFT, until clearly higher": 6}, "in_PBE0-D3(BJ)": {"bonds_to_the_centre": [{"ligand": "Me", "count": 1, "distances_Å": {"Ga–C": 2.027}, "bond_order": 0.92, "relaxed_force_constant_N_per_m": 171, "ligand's_intrinsic_charge_e": -0.37}], "centre's_charge_e": {"intrinsic": 0.37, "Bader": 0.52}, "dipole_moment_D": 0.37, "highest_filled_level_eV": -5.67, "orbital_gap_eV": 4.37, "zero_point_energy_kJ_per_mol": 87.7, "entropy_at_298_K_J_per_mol_K": 251, "strongest_harmonic_infrared_bands_[cm⁻¹,km/mol]": [[486, 90], [1169, 25], [1422, 24], [3005, 12], [3096, 38]], "atoms_Å": "Ga 0.000 0.000 0.000; C 1.151 -0.865 -1.428; H 0.825 -0.569 -2.431; H 2.202 -0.574 -1.320; H 1.099 -1.958 -1.369"}}, {"species": "Me", "name": "methyl radical", "formula": "CH3", "smiles": "[CH3]", "spin": "doublet", "⟨S²⟩_in_ωB97M-V": 0.753}], "run_times": ["search over shapes, conformers and spins, with the learned potential OrbMol-v2, 3 runs (4 to 9 atoms): 14 to 27 s each on 4 vCPUs (AMD EPYC).", "PBE0-D3(BJ) relaxations and vibrations, in the DFT code, 3 runs (4 to 9 atoms): 14 to 108 s each on 4 vCPUs (AMD EPYC, Intel Xeon).", "single points in four functionals, with PBE0's charges and bond orders, in the DFT code, 3 runs (4 to 9 atoms): 15 to 61 s each on 4 vCPUs (AMD EPYC).", "CCSD(T) in a triple-zeta basis, and MP2 in a quadruple-zeta one, in the DFT code (9 atoms): 42 s on 8 vCPUs (AMD EPYC).", "CCSD(T) in a triple-zeta basis, and MP2 in a quadruple-zeta one, in the DFT code, 2 runs (4 to 5 atoms): 4 to 10 s each on 4 vCPUs (AMD EPYC).", "PBE0-D3(BJ) single points of the two unrelaxed fragments, in the DFT code (5 atoms): 7 s on 4 vCPUs (AMD EPYC)."]}